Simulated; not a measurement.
{"formula": "K2Sb4S7", "space_group": "C2/c", "property": "Mössbauer parameters", "of": {"nucleus": "121Sb"}, "method": {"name": "r²SCAN+rVV10", "program": "dft", "known_error": "In our tests its isomer shifts missed 16 measured ones by 0.5 mm/s on average, and its quadrupole couplings missed 83 measured ones of various elements, three of them Sb's, by 10% in the median."}, "notes": ["The parameters are for atoms at rest. Velocities are for the γ ray of 37.13 keV. The coupling is eQVzz, for the ground level's tabulated quadrupole moment Q of −543 mb (Stone, IAEA, INDC(NDS)-0833, 2021). A site's number counts its element's sites in the structure's order.", "The isomer shift is against InSb, from the density at the nucleus by a straight line that is fitted to the measured shifts of 16 sites. In our tests that line put InSb itself at +0.47 mm/s, and not at zero. How well it ranks similar crystals hasn't been tested.", "Spin–orbit coupling is left out, which can move the gradients at and beside Sb. In our tests it moved some heavy elements' by next to nothing, and Bi's in Bi₂Se₃ by over half.", "The remaining notes are on the crystal's structure and ground state.", "The gap in r²SCAN+rVV10 is typically 20 to 30% too narrow, by our tests."], "values": {"sites": {"Sb1": {"isomer_shift_mm_per_s": -4.22, "quadrupole_coupling_mm_per_s": 10.89, "Vzz_1e21_V_per_m2": -24.8, "asymmetry": 0.48, "Vzz_axis": "at 45° to its shortest bond (to S)"}, "Sb2": {"isomer_shift_mm_per_s": -4.83, "quadrupole_coupling_mm_per_s": 10.78, "Vzz_1e21_V_per_m2": -24.6, "asymmetry": 0.16, "Vzz_axis": "at 31° to its shortest bond (to S)"}}, "mean_isomer_shift_mm_per_s": -4.52}, "structure": {"cell": {"a": 10.017, "b": 7.963, "c": 17.625, "beta": 95.48}, "sites": [["K", "8f", 0.1642, 0.1144, 0.205], ["Sb", "8f", 0.0059, 0.3745, 0.6191], ["Sb", "8f", 0.1725, 0.0272, 0.4678], ["S", "4e", 0, 0.4918, 0.25], ["S", "8f", 0.0265, 0.2033, 0.0391], ["S", "8f", 0.1163, 0.1246, 0.8438], ["S", "8f", 0.2275, 0.247, 0.6293]], "relaxed_in": "r²SCAN+rVV10", "starting_structure": "a measured one from the Crystallography Open Database"}, "ground_state": {"method": "r²SCAN+rVV10", "program": "dft", "energy_above_hull_meV_per_atom": 0, "magnetic_order": "none"}, "notes_on_the_results": {"notes": ["By Löwdin's projections, Sb1's valence shell holds 1.79 s and 2.48 p electrons, of which the p orbital along the axis of Vzz holds 1.00 electrons, and the two across it 0.74 each on average; Sb2's valence shell holds 1.82 s and 2.44 p electrons, of which the p orbital along the axis of Vzz holds 0.95 electrons, and the two across it 0.74 each on average. These counts move charge from anions to cations, so they compare only between sites with like neighbours, and to about 0.03 electron. In our tests such counts followed large changes of a gradient, but not always those of about 10%. In a few test crystals an s electron was worth about −19 mm/s of shift, and a p electron +1.", "The remaining notes are on the crystal's structure and ground state.", "An estimate puts this formula's other structure higher. It rests on a stored DFT result in the DFT code's r²SCAN, shifted by a fit to the scale of the DFT code's r²SCAN+rVV10. Only the shift depends on a structure that a learned potential relaxed."]}, "run_times": {"this_property": ["r²SCAN+rVV10 single point with electric field gradients (26 atoms, 64 k-points): 25 s on 16 vCPUs (AMD EPYC).", "r²SCAN+rVV10 single point (26 atoms, 64 k-points): 25 s on 16 vCPUs (AMD EPYC).", "Together these used 13 vCPU-minutes."]}}